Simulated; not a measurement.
{"formula": "NdPO4", "space_group": "P2_1/c", "property": "the electronic and static permittivities, Born charges and optical vibrations at Γ", "method": {"name": "the dielectric response, starting from the crystal as relaxed in r²SCAN+D4", "program": "our DFT code", "run_in": "r²SCAN+D4", "as_run": ["Our DFT code calculated the response to a field by perturbation theory in r²SCAN, and the vibrations at Γ from displacements in r²SCAN+D4, for the relaxed crystal."], "by_quantity": ["birefringence: r²SCAN, of the electrons alone, at long wavelengths; in size", "electronic permittivity: r²SCAN", "refractive index: r²SCAN, of the electrons alone, at long wavelengths"], "in_general": "Perturbation theory gives the electronic permittivity and, except in most magnets, the Born charges. Where it can't take the ground state's functional, another stands in. Harmonic vibrations give the ions' part. Against measurements, r²SCAN's electronic permittivity was typically 5% off (HSE06's 2%), at worst 31% high or 66% low, and the top frequency 3%. Across 120 crystals, r²SCAN's static permittivity was typically 4% off below 20, and 21% above. Our DFT code gives the electrons' response and force constants. A repeat uses VASP. Our own scripts take slopes where runs give only forces or Berry phases, impose symmetry and sum rules, find the modes, and apply Gonze and Lee's formulas.", "caveats": ["Our PAW files hold the 4f electrons of Nd in the core, as those of a trivalent ion, so its 4f moments and levels are left out unless a method treats that shell by name."]}, "notes": ["Our DFT code calculated the response to a field by perturbation theory in r²SCAN, and the vibrations at Γ from displacements in r²SCAN+D4, for the relaxed crystal."], "values": {"electronic_permittivity": "3.32 (in r²SCAN)", "static_permittivity": 10.6, "refractive_index": "1.821 (in r²SCAN)", "birefringence": "0.068 (in r²SCAN)", "lowest_optical_vibration_at_Γ_in_cm⁻¹": 88, "highest_vibration_at_Γ_without_the_longitudinal_shift_in_cm⁻¹": 1104, "highest_vibration_at_Γ_with_the_longitudinal_shift_in_cm⁻¹": 1182}, "structure": {"cell": {"a": 6.397, "b": 6.963, "c": 8.134, "beta": 126.3}, "sites": [["Nd", "4e", 0.1814, 0.1577, 0.2815], ["P", "4e", 0.3104, 0.6626, 0.1971], ["O", "4e", 0.1179, 0.6669, 0.6186], ["O", "4e", 0.1925, 0.505, 0.2512], ["O", "4e", 0.3353, 0.6052, 0.0267], ["O", "4e", 0.4116, 0.2126, 0.1243]], "relaxed_in": "r²SCAN+D4", "starting_structure": "a measured one from the Crystallography Open Database"}, "notes_on_the_results": {"notes": ["Electronic permittivity ε∞, with the ions held: 3.23 along b, and from 3.24 to 3.48 in the plane of a and c, with a mean of 3.32. Well below the gap and above the vibrations, the mean gives a refractive index of 1.821, and the birefringence is 0.068.", "Born charges in e, as means over directions: Nd +4.10, P +3.60 (principal values +3.29, +3.37 and +4.13), O1 −1.95 (principal values −2.57, −1.75 and −1.52), O2 −1.93 (principal values −2.83, −1.90 and −1.07), O3 −1.93 (principal values −2.70, −1.84 and −1.25), O4 −1.89 (principal values −2.69, −1.94 and −1.05).", "Static permittivity, with the ions free and the cell held: 9.49 along b, and from 10.1 to 12.4 in the plane of a and c, with a mean of 10.6. Of the 7.32 that the ions add to the mean, 1.38 comes from the vibration at 209 cm⁻¹ (kinetic energy 53% O and 41% Nd), 0.98 from that at 187 cm⁻¹ (69% O and 22% Nd) and 0.98 from that at 164 cm⁻¹ (72% O and 19% Nd). The lowest vibration that adds 0.1 or more is at 94 cm⁻¹ (82% Nd and 14% O), and adds 0.13. The polar vibrations' mean frequency, weighted by what each adds and taken over inverse squares, is 189 cm⁻¹.", "Optical vibrations at Γ, without the longitudinal shift, run from 88 to 1104 cm⁻¹, and number 69. The lowest one's kinetic energy is 73% Nd and 23% O, and the highest one's 58% O and 41% P. With the field that a long polar wave brings, the highest frequency in any direction is 1182 cm⁻¹."]}, "run_times": {"this_calculation": ["Our DFT code, r²SCAN+D4 finite-difference Γ-point phonons with their ground state (24 atoms, 36 k-points): 3.0 min on 16 vCPUs (AMD EPYC).", "Our DFT code, r²SCAN DFPT permittivity and Born charges with their ground state (24 atoms, 36 k-points): 56 s on 16 vCPUs (AMD EPYC).", "Together these used 63 vCPU-minutes."]}}